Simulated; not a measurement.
{"formula": "PbAs2O6", "space_group": "P-31m", "property": "point defect", "of": {"defect": "As vacancy"}, "method": {"name": "HSE06 supercell at one k-point, with the atoms held where r²SCAN left them after a search in PBEsol, and corrected for its size", "program": "VASP 6.6.1, with our DFT code for the band gap and the permittivities, and pydefect 0.10.1 for the correction", "known_error": "This sort of defect wasn't checked systematically, but donors' levels deeper than 0.1 eV were 0.3 eV from measured ones on average, and anion vacancies' 0.5 eV; it binds localised holes less deeply than our study in r²SCAN, by up to 2 eV in the widest gaps."}, "notes": ["Charges from +3 to −5 were calculated, in a supercell of 72 atoms whose images lie 9.8 Å apart. There, at one mean-value k-point, away from Γ, VASP relaxed 66 defect structures with PBEsol, and then, with r²SCAN, the best at each charge that the defect held. A relaxation stops, often at its first step in the second functional, once it is predicted to gain under 4 meV more in the first or 8 meV in the second, and that gain is counted. One that runs out of steps may have up to 50 meV left. The size correction (after Kumagai and Oba) uses a static permittivity of 15 to 26 by axis.", "Only the nearest neighbours are listed, so longer bonds may be left out.", "In such a compound of Pb, HSE06's gap may be too wide as well as too narrow, and the levels' depths err with it.", "The remaining notes are on the crystal's structure and ground state.", "The gap in r²SCAN is typically 20 to 30% too narrow, by our tests.", "With spin–orbit coupling a gap in r²SCAN is usually too narrow, so it needn't be nearer the real one than the gap without."], "caution": "Some of these results are doubtful; see the notes after them.", "structure": {"cell": {"a": 4.889, "c": 5.528}, "sites": [["Pb", "1a", 0, 0, 0], ["As", "2d", "1/3", "2/3", 0.5], ["O", "6k", 0.3841, 0, 0.3127]], "relaxed_in": "r²SCAN", "starting_structure": "a calculated one from the Materials Project"}, "values": {"host_band_gap_eV": 3.86, "stable_charges": [0, -1, -3, -5], "further_charges_may_be_stable": true, "transition_levels": [{"charges": "0/-1", "above_valence_band_eV": 0.81, "below_conduction_band_eV": 3.05}, {"charges": "-1/-3", "above_valence_band_eV": 1.55, "below_conduction_band_eV": 2.31}, {"charges": "-3/-5", "above_valence_band_eV": 1.77, "below_conduction_band_eV": 2.09}]}, "ground_state": {"method": "r²SCAN", "program": "our DFT code", "energy_above_hull_meV_per_atom": 0, "magnetic_order": "none"}, "notes_on_the_results": {"notes": ["VASP then ran HSE06 on eight of the defect's structures and on the perfect cell, with the atoms held. Those are the states that were stable in r²SCAN or might become so, and the hybrid hasn't tested any other charge. The valence-band top is the perfect cell's highest level, moved by r²SCAN's step from its k-point to the true top, and the gap of 3.9 eV is HSE06's by our DFT code. These values leave out spin–orbit coupling, which narrows the ground state's gap by 0.17 eV.", "As the Fermi level rises through the gap, the defect's charge goes from 0 to −1, then −3, then −5. (0/−1) lies 0.81 eV above the valence-band top and 3.05 eV below the conduction-band bottom. (−1/−3) lies 1.55 eV above the valence-band top and 2.31 eV below the conduction-band bottom. It takes more than one electron at once, but there the charge −2 lies 0.02 eV higher, so near that a negative U isn't shown. (−3/−5) lies 1.77 eV above the valence-band top and 2.09 eV below the conduction-band bottom. It takes more than one electron at once (negative U), and there the charge −4 lies 0.17 eV higher. No positive state was found to be stable in the gap (though the crossing (+1/0) lies only 0.34 eV inside the valence band).", "Counting from the valence-band top, the study from r²SCAN's energies, in the same gap, has (+1/0) at 0.18 eV; (0/−1) at 0.86 eV; (−1/−2) at 1.41 eV; (−2/−3) at 1.42 eV; (−3/−4) unsettled at 1.43 eV; (−4/−5) at 2.06 eV. That study's energy at a charge of −4 isn't plain r²SCAN's, whose self-interaction tends to spread a carrier. The trapped hole's energy is taken from its orbital, as calculated in the same structure without that carrier.", "At a charge of −5, its 6 nearest O (at first 1.84 Å away) move about 0.2 Å outwards. At a charge of −3, its 6 nearest O (at first 1.84 Å away) move by up to 0.6 Å outwards and 0.3 Å inwards, and two O have formed a bond of 1.49 Å. At a charge of −1, one O atom nearby moves 1.5 Å, and then has 2 O at 1.43 to 1.49 Å. At a charge of 0, with one unpaired electron and 83% of the atoms' spin on two O, one O atom nearby moves 2.2 Å, into the empty site, and then has 2 O at 1.40 to 1.45 Å.", "At a charge of +1, HSE06 leaves a force of 1.6 eV/Å, net of any in the perfect cell, on an atom of a localised state that misses being stable by 0.34 eV, so that state might gain up to some tenths of an eV by relaxing. With self-interaction taken out, the study in r²SCAN traps a hole 2.06 eV from the valence-band top, at a charge of −4. Methods can differ by half an eV or more on such a carrier, even on one structure.", "At a charge of +2 at least one starting structure didn't settle, or rearranged the whole cell, and is left out. At a charge of −3 or above, the vacancy's holes can bond the anions around it in many ways. So further starting structures brought those anions together, or moved one towards the empty site. The most promising new structures, if any, were also relaxed in r²SCAN, and count where it finds them clearly lower. A still lower one isn't ruled out. At a charge of −5 the correction for the cell's size is 3.5 eV. It takes the charge as a point, and hasn't been tested here at so high a charge, so what rests on that state is less sure than usual."]}, "run_times": {"this_property": ["Our DFT code, r²SCAN single point (9 atoms, 81 k-points): 6 s on 4 vCPUs (Intel Xeon).", "Our DFT code, HSE06 single point with band energies (9 atoms, 4×4×4 k-mesh, bands at 1 k-point): 9 s on 16 vCPUs (Intel Xeon).", "Our DFT code, r²SCAN single point with band energies (9 atoms, 6×6×6 k-mesh, bands at 4 k-points): 6 s on 4 vCPUs (Intel Xeon).", "Our DFT code, r²SCAN DFPT Γ-point phonons, permittivity and Born charges with their ground state (9 atoms, 81 k-points, further k-points of its own for the field's response): 8 s on 16 vCPUs (AMD EPYC).", "pydefect, finite-size charge corrections, 91 runs: 2 to 4 s each on 4 vCPUs, summing to 3.7 min.", "Its runs, timed or not, include those on the perfect crystal, and the semilocal search for the defect's structures."]}}